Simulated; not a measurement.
{"material": "amorphous Si₀.₆Hf₀.₄O₁.₄₅N₀.₃₆ on GaN", "family": "amorphous insulators on GaN and silicon carbide", "design": {"channel": "GaN", "host": "Si", "guest": "Hf", "share": 0.4, "nitrogen": 0.2}, "what": "one periodic stack of amorphous Si₀.₆Hf₀.₄O₁.₄₅N₀.₃₆ and GaN(0001), with two interfaces", "formula": "Ga120Hf16H18N136O65Si24", "method": "Quenched from the melt with the learned potential PET-MAD, and partly relaxed in r²SCAN with the channel's inner planes held. The barriers use this stack's line-up, HSE06 edges for the channel, and dielectric-dependent PBE0 edges for the vibrating glass. The channel is two mirrored halves, whose backs are capped with hydrogen and face each other across a gap.", "check_against_measurements": {"summary": "Barriers for holes were compared with 18 photoemission values from three groups, mostly of simple oxides on GaN. A change of insulator within one group's values was 0.63 eV off, against 1.03 eV for predicting no change, but among the metal oxides alone it was hardly better than predicting no change. Barriers for electrons failed the same check (1.6 eV off, no better than no change), and oxynitrides, the interface's own dipole and the other properties are unchecked.", "properties": {"barrier for holes": {"bar": "missed, with an error in a change of 0.63 eV, where 0.5 was allowed and predicting no change gives 1.03", "least_change_taken_as_resolved": "0.65 eV"}}, "failed": {"barrier for electrons": "an error in a change of 1.63 eV, against a bar of 0.50 and 1.60 for predicting no change"}}, "known_limit": "Against 12 measured cases on GaN and SiC, ten of this method's conduction edges were within about 0.8 eV, as often high as low. MgO's was about 3 eV too low, and that of an oxide of Al and Ti 1.5 eV too high. So a change in the barrier for electrons between insulators was no better than predicting none.", "caveats": ["By our own rule, a cell is partly crystallised if its cations' strongest Bragg peak is over half a perfect crystal's. Glassy ones have 0.15 to 0.4 of it, and some lie between.", "The hybrid's gaps of these glasses can miss those of real films by about 2 eV either way. Silica's is 9.9 eV against a measured 8.9 (Afanas'ev and Stesmans, 2000), and MgO's barriers on GaN are 2.3 eV for holes and 0.1 for electrons, against a measured 1.2 and 2.8 (Supardan and colleagues, 2019)."], "against_photoemission": "This very pair wasn't compared. In the check's SiO₂ on GaN, the barrier for holes is within 0.1 eV of the median of 2 series of measurements (whose values span 1.2 eV). Nitrogen moves the valence edge, and this design may miss by another amount.", "quench_ps": 13.8, "partly_crystallised": false, "strongest_bragg_peak_of_the_cations": 0.225, "barriers_ev": {"electrons": 2.955, "holes": 0.194}, "r2scan_gap_at_one_k_point_ev": 1.382, "largest_force_left_ev_angstrom": 0.968, "structure_from_learned_potential": {"lattice_angstrom": [[9.567, 5.524, 0.0], [-9.567, 5.524, 0.0], [0.0, 0.0, 45.855]], "sites_fractional": [["Ga", 0.9907, 0.481, 0.6137], ["Ga", 0.1708, 0.8366, 0.6124], ["Ga", 0.0046, 0.0038, 0.6103], ["Ga", 0.175, 0.3334, 0.6035], ["Ga", 0.3305, 0.6668, 0.613], ["Ga", 0.3395, 0.1776, 0.6134], ["Ga", 0.5112, 0.5094, 0.6103], ["Ga", 0.672, 0.8402, 0.6094], ["Ga", 0.5163, 0.0056, 0.6115], ["Ga", 0.6749, 0.3398, 0.6157], ["Ga", 0.8463, 0.6729, 0.6121], ["Ga", 0.8412, 0.1886, 0.6139], ["N", 0.1605, 0.6607, 0.5999], ["N", 0.3437, 0.0073, 0.6006], ["N", 0.1728, 0.1665, 0.5956], ["N", 0.3414, 0.5053, 0.5984], ["N", 0.499, 0.8305, 0.5979], ["N", 0.5082, 0.3405, 0.5988], ["N", 0.677, 0.6756, 0.5974], ["N", 0.8377, 0.0122, 0.5997], ["N", 0.6708, 0.1763, 0.5974], ["N", 0.8363, 0.503, 0.5985], ["N", 0.0071, 0.8387, 0.5971], ["N", 0.0129, 0.3352, 0.5944], ["Ga", 0.1645, 0.6649, 0.5564], ["Ga", 0.335, 0.0013, 0.5564], ["Ga", 0.1675, 0.1652, 0.5536], ["Ga", 0.3357, 0.5025, 0.5544], ["Ga", 0.4993, 0.833, 0.555], ["Ga", 0.5019, 0.3335, 0.5559], ["Ga", 0.6689, 0.6679, 0.5548], ["Ga", 0.8345, 0.0032, 0.5558], ["Ga", 0.6674, 0.169, 0.5555], ["Ga", 0.833, 0.4995, 0.556], ["Ga", 0.0007, 0.8331, 0.555], ["Ga", 0.9996, 0.3335, 0.5534], ["N", 0.0, 0.5, 0.5413], ["N", 0.1667, 0.8333, 0.5413], ["N", 0.0, 0.0, 0.5413], ["N", 0.1667, 0.3333, 0.5413], ["N", 0.3333, 0.6667, 0.5413], ["N", 0.3333, 0.1667, 0.5413], ["N", 0.5, 0.5, 0.5413], ["N", 0.6667, 0.8333, 0.5413], ["N", 0.5, 0.0, 0.5413], ["N", 0.6667, 0.3333, 0.5413], ["N", 0.8333, 0.6667, 0.5413], ["N", 0.8333, 0.1667, 0.5413], ["Ga", 0.0, 0.5, 0.4986], ["Ga", 0.1667, 0.8333, 0.4986], ["Ga", 0.0, 0.0, 0.4986], ["Ga", 0.1667, 0.3333, 0.4986], ["Ga", 0.3333, 0.6667, 0.4986], ["Ga", 0.3333, 0.1667, 0.4986], ["Ga", 0.5, 0.5, 0.4986], ["Ga", 0.6667, 0.8333, 0.4986], ["Ga", 0.5, 0.0, 0.4986], ["Ga", 0.6667, 0.3333, 0.4986], ["Ga", 0.8333, 0.6667, 0.4986], ["Ga", 0.8333, 0.1667, 0.4986], ["N", 0.1667, 0.6667, 0.4846], ["N", 0.3333, 1.0, 0.4846], ["N", 0.1667, 0.1667, 0.4846], ["N", 0.3333, 0.5, 0.4846], ["N", 0.5, 0.8333, 0.4846], ["N", 0.5, 0.3333, 0.4846], ["N", 0.6667, 0.6667, 0.4846], ["N", 0.8333, 1.0, 0.4846], ["N", 0.6667, 0.1667, 0.4846], ["N", 0.8333, 0.5, 0.4846], ["N", 0.0, 0.8333, 0.4846], ["N", 1.0, 0.3333, 0.4846], ["Ga", 0.1667, 0.6667, 0.442], ["Ga", 0.3333, 1.0, 0.442], ["Ga", 0.1667, 0.1667, 0.442], ["Ga", 0.3333, 0.5, 0.442], ["Ga", 0.5, 0.8333, 0.442], ["Ga", 0.5, 0.3333, 0.442], ["Ga", 0.6667, 0.6667, 0.442], ["Ga", 0.8333, 1.0, 0.442], ["Ga", 0.6667, 0.1667, 0.442], ["Ga", 0.8333, 0.5, 0.442], ["Ga", 0.0, 0.8333, 0.442], ["Ga", 1.0, 0.3333, 0.442], ["N", 0.0, 0.5, 0.428], ["N", 0.1667, 0.8333, 0.428], ["N", 0.0, 0.0, 0.428], ["N", 0.1667, 0.3333, 0.428], ["N", 0.3333, 0.6667, 0.428], ["N", 0.3333, 0.1667, 0.428], ["N", 0.5, 0.5, 0.428], ["N", 0.6667, 0.8333, 0.428], ["N", 0.5, 0.0, 0.428], ["N", 0.6667, 0.3333, 0.428], ["N", 0.8333, 0.6667, 0.428], ["N", 0.8333, 0.1667, 0.428], ["Ga", 0.0, 0.5, 0.3853], ["Ga", 0.1667, 0.8333, 0.3853], ["Ga", 0.0, 0.0, 0.3853], ["Ga", 0.1667, 0.3333, 0.3853], ["Ga", 0.3333, 0.6667, 0.3853], ["Ga", 0.3333, 0.1667, 0.3853], ["Ga", 0.5, 0.5, 0.3853], ["Ga", 0.6667, 0.8333, 0.3853], ["Ga", 0.5, 0.0, 0.3853], ["Ga", 0.6667, 0.3333, 0.3853], ["Ga", 0.8333, 0.6667, 0.3853], ["Ga", 0.8333, 0.1667, 0.3853], ["N", 0.1667, 0.6667, 0.3714], ["N", 0.3333, 1.0, 0.3714], ["N", 0.1667, 0.1667, 0.3714], ["N", 0.3333, 0.5, 0.3714], ["N", 0.5, 0.8333, 0.3714], ["N", 0.5, 0.3333, 0.3714], ["N", 0.6667, 0.6667, 0.3714], ["N", 0.8333, 1.0, 0.3714], ["N", 0.6667, 0.1667, 0.3714], ["N", 0.8333, 0.5, 0.3714], ["N", 0.0, 0.8333, 0.3714], ["N", 1.0, 0.3333, 0.3714], ["H", 0.3333, 1.0, 0.3491], ["H", 0.1667, 0.1667, 0.3491], ["H", 0.3333, 0.5, 0.3491], ["H", 0.5, 0.8333, 0.3491], ["H", 0.6667, 0.6667, 0.3491], ["H", 0.6667, 0.1667, 0.3491], ["H", 0.8333, 0.5, 0.3491], ["H", 0.0, 0.8333, 0.3491], ["H", 1.0, 0.3333, 0.3491], ["Ga", 0.9981, 0.4956, 0.0064], ["Ga", 0.1667, 0.8281, 0.9955], ["Ga", 0.0022, 0.0004, 0.9984], ["Ga", 0.1699, 0.3337, 0.0014], ["Ga", 0.3355, 0.6643, 0.0028], ["Ga", 0.3292, 0.1639, 0.0019], ["Ga", 0.4976, 0.4962, 0.0036], ["Ga", 0.6663, 0.8298, 0.0014], ["Ga", 0.4966, 0.0009, 0.0], ["Ga", 0.6571, 0.3282, 0.0004], ["Ga", 0.8378, 0.6659, 0.9992], ["Ga", 0.8342, 0.1699, 0.9989], ["N", 0.1665, 0.6648, 0.0133], ["N", 0.3259, 0.9932, 0.0136], ["N", 0.1622, 0.1639, 0.0147], ["N", 0.3332, 0.5007, 0.0166], ["N", 0.5033, 0.8349, 0.0141], ["N", 0.4966, 0.3298, 0.0167], ["N", 0.6717, 0.6671, 0.0135], ["N", 0.8319, 0.9991, 0.0118], ["N", 0.6655, 0.1656, 0.0133], ["N", 0.8305, 0.4959, 0.0141], ["N", 0.0034, 0.8317, 0.0121], ["N", 1.0, 0.3311, 0.0151], ["Ga", 0.1677, 0.6685, 0.0571], ["Ga", 0.3317, 0.9987, 0.0562], ["Ga", 0.1662, 0.1661, 0.0568], ["Ga", 0.333, 0.4997, 0.058], ["Ga", 0.5012, 0.8344, 0.0571], ["Ga", 0.4994, 0.3323, 0.058], ["Ga", 0.6679, 0.6669, 0.0569], ["Ga", 0.834, 0.0004, 0.056], ["Ga", 0.6666, 0.1666, 0.0562], ["Ga", 0.8314, 0.4993, 0.0572], ["Ga", 0.0015, 0.8337, 0.0555], ["Ga", 0.0002, 0.3319, 0.0576], ["N", 0.0, 0.5, 0.0706], ["N", 0.1667, 0.8333, 0.0706], ["N", 0.0, 0.0, 0.0706], ["N", 0.1667, 0.3333, 0.0706], ["N", 0.3333, 0.6667, 0.0706], ["N", 0.3333, 0.1667, 0.0706], ["N", 0.5, 0.5, 0.0706], ["N", 0.6667, 0.8333, 0.0706], ["N", 0.5, 0.0, 0.0706], ["N", 0.6667, 0.3333, 0.0706], ["N", 0.8333, 0.6667, 0.0706], ["N", 0.8333, 0.1667, 0.0706], ["Ga", 0.0, 0.5, 0.1133], ["Ga", 0.1667, 0.8333, 0.1133], ["Ga", 0.0, 0.0, 0.1133], ["Ga", 0.1667, 0.3333, 0.1133], ["Ga", 0.3333, 0.6667, 0.1133], ["Ga", 0.3333, 0.1667, 0.1133], ["Ga", 0.5, 0.5, 0.1133], ["Ga", 0.6667, 0.8333, 0.1133], ["Ga", 0.5, 0.0, 0.1133], ["Ga", 0.6667, 0.3333, 0.1133], ["Ga", 0.8333, 0.6667, 0.1133], ["Ga", 0.8333, 0.1667, 0.1133], ["N", 0.1667, 0.6667, 0.1272], ["N", 0.3333, 1.0, 0.1272], ["N", 0.1667, 0.1667, 0.1272], ["N", 0.3333, 0.5, 0.1272], ["N", 0.5, 0.8333, 0.1272], ["N", 0.5, 0.3333, 0.1272], ["N", 0.6667, 0.6667, 0.1272], ["N", 0.8333, 1.0, 0.1272], ["N", 0.6667, 0.1667, 0.1272], ["N", 0.8333, 0.5, 0.1272], ["N", 0.0, 0.8333, 0.1272], ["N", 1.0, 0.3333, 0.1272], ["Ga", 0.1667, 0.6667, 0.1699], ["Ga", 0.3333, 1.0, 0.1699], ["Ga", 0.1667, 0.1667, 0.1699], ["Ga", 0.3333, 0.5, 0.1699], ["Ga", 0.5, 0.8333, 0.1699], ["Ga", 0.5, 0.3333, 0.1699], ["Ga", 0.6667, 0.6667, 0.1699], ["Ga", 0.8333, 1.0, 0.1699], ["Ga", 0.6667, 0.1667, 0.1699], ["Ga", 0.8333, 0.5, 0.1699], ["Ga", 0.0, 0.8333, 0.1699], ["Ga", 1.0, 0.3333, 0.1699], ["N", 0.0, 0.5, 0.1839], ["N", 0.1667, 0.8333, 0.1839], ["N", 0.0, 0.0, 0.1839], ["N", 0.1667, 0.3333, 0.1839], ["N", 0.3333, 0.6667, 0.1839], ["N", 0.3333, 0.1667, 0.1839], ["N", 0.5, 0.5, 0.1839], ["N", 0.6667, 0.8333, 0.1839], ["N", 0.5, 0.0, 0.1839], ["N", 0.6667, 0.3333, 0.1839], ["N", 0.8333, 0.6667, 0.1839], ["N", 0.8333, 0.1667, 0.1839], ["Ga", 0.0, 0.5, 0.2266], ["Ga", 0.1667, 0.8333, 0.2266], ["Ga", 0.0, 0.0, 0.2266], ["Ga", 0.1667, 0.3333, 0.2266], ["Ga", 0.3333, 0.6667, 0.2266], ["Ga", 0.3333, 0.1667, 0.2266], ["Ga", 0.5, 0.5, 0.2266], ["Ga", 0.6667, 0.8333, 0.2266], ["Ga", 0.5, 0.0, 0.2266], ["Ga", 0.6667, 0.3333, 0.2266], ["Ga", 0.8333, 0.6667, 0.2266], ["Ga", 0.8333, 0.1667, 0.2266], ["N", 0.1667, 0.6667, 0.2405], ["N", 0.3333, 1.0, 0.2405], ["N", 0.1667, 0.1667, 0.2405], ["N", 0.3333, 0.5, 0.2405], ["N", 0.5, 0.8333, 0.2405], ["N", 0.5, 0.3333, 0.2405], ["N", 0.6667, 0.6667, 0.2405], ["N", 0.8333, 1.0, 0.2405], ["N", 0.6667, 0.1667, 0.2405], ["N", 0.8333, 0.5, 0.2405], ["N", 0.0, 0.8333, 0.2405], ["N", 1.0, 0.3333, 0.2405], ["H", 0.3333, 1.0, 0.2628], ["H", 0.1667, 0.1667, 0.2628], ["H", 0.3333, 0.5, 0.2628], ["H", 0.5, 0.8333, 0.2628], ["H", 0.6667, 0.6667, 0.2628], ["H", 0.6667, 0.1667, 0.2628], ["H", 0.8333, 0.5, 0.2628], ["H", 0.0, 0.8333, 0.2628], ["H", 1.0, 0.3333, 0.2628], ["O", 0.7436, 0.3547, 0.8649], ["O", 0.8698, 0.513, 0.6955], ["Si", 0.2834, 0.9745, 0.8468], ["O", 0.5196, 0.7935, 0.8527], ["N", 0.7194, 0.6503, 0.7017], ["Si", 0.2511, 0.7775, 0.7339], ["Si", 0.4894, 0.2666, 0.7502], ["O", 0.9078, 0.4562, 0.9438], ["O", 0.2915, 0.8638, 0.702], ["O", 0.4142, 0.8342, 0.7451], ["Si", 0.6706, 0.8328, 0.9151], ["N", 0.4754, 0.1071, 0.7525], ["O", 0.7482, 0.5184, 0.9117], ["O", 0.2622, 0.3846, 0.8773], ["Si", 0.6921, 0.6788, 0.6658], ["Si", 0.1586, 0.6877, 0.8681], ["Hf", 0.5871, 0.3922, 0.8847], ["Hf", 0.4823, 0.3644, 0.6765], ["O", 0.6303, 0.7577, 0.9495], ["O", 0.0342, 0.0197, 0.6491], ["N", 0.8349, 0.68, 0.6526], ["O", 0.381, 0.5682, 0.9161], ["N", 0.9978, 0.5732, 0.8811], ["O", 0.1087, 0.1381, 0.9104], ["O", 0.8221, 0.0657, 0.6839], ["O", 0.968, 0.1012, 0.8563], ["Hf", 0.9083, 0.0096, 0.7722], ["N", 0.8487, 0.1026, 0.8062], ["Si", 0.9096, 0.4501, 0.8547], ["O", 0.2082, 0.3637, 0.7428], ["O", 0.251, 0.0701, 0.8683], ["N", 0.3168, 0.2371, 0.6515], ["Si", 0.8737, 0.6554, 0.6876], ["O", 0.72, 0.2536, 0.7949], ["Si", 0.6723, 0.9507, 0.6707], ["O", 0.1858, 0.8299, 0.7577], ["O", 0.9443, 0.3229, 0.8495], ["O", 0.6357, 0.1602, 0.6979], ["O", 0.0213, 0.7788, 0.6998], ["O", 0.0119, 0.857, 0.9127], ["O", 0.1006, 0.0727, 0.7848], ["Hf", 0.8018, 0.3239, 0.6819], ["O", 0.1571, 0.8125, 0.8504], ["Si", 0.6804, 0.1943, 0.8808], ["Hf", 0.3649, 0.6758, 0.6931], ["Hf", 0.2122, 0.3496, 0.9219], ["N", 0.5285, 0.4744, 0.8522], ["O", 0.3854, 0.5665, 0.8196], ["N", 0.478, 0.4868, 0.9633], ["O", 0.9459, 0.3047, 0.7123], ["Si", 0.4701, 0.6159, 0.9466], ["O", 0.6271, 0.7026, 0.8936], ["O", 0.4391, 0.345, 0.9158], ["Si", 0.4728, 0.3379, 0.9503], ["Si", 0.2588, 0.1528, 0.7979], ["O", 0.2636, 0.2607, 0.824], ["O", 0.0424, 0.3576, 0.9157], ["O", 0.1788, 0.8427, 0.6517], ["Hf", 0.7958, 0.4496, 0.788], ["O", 0.2277, 0.756, 0.9013], ["O", 0.7217, 0.0603, 0.7575], ["O", 0.5542, 0.8827, 0.9142], ["O", 0.3755, 0.6816, 0.9623], ["Hf", 0.6775, 0.6166, 0.7487], ["Si", 0.8983, 0.3037, 0.9326], ["Hf", 0.3642, 0.9346, 0.784], ["Si", 0.8678, 0.1527, 0.8419], ["O", 0.9364, 0.4958, 0.7592], ["N", 0.4265, 0.3154, 0.7199], ["N", 0.6315, 0.3536, 0.9604], ["O", 0.6337, 0.341, 0.6572], ["O", 0.8593, 0.6409, 0.9592], ["N", 0.7001, 0.0837, 0.8581], ["O", 0.1815, 0.3564, 0.963], ["Si", 0.5461, 0.9449, 0.8423], ["O", 0.3919, 0.5131, 0.7002], ["O", 0.5446, 0.5482, 0.6522], ["O", 0.5368, 0.1897, 0.8894], ["O", 0.4633, 0.9851, 0.9613], ["O", 0.8331, 0.9512, 0.9157], ["O", 0.1044, 0.2178, 0.6863], ["Si", 0.2574, 0.6002, 0.8137], ["O", 0.3263, 0.6604, 0.6528], ["O", 0.0057, 0.9924, 0.9594], ["O", 0.558, 0.8652, 0.6963], ["N", 0.2939, 0.0309, 0.8121], ["Hf", 0.1681, 0.1895, 0.863], ["N", 0.1999, 0.6139, 0.7222], ["Si", 0.3631, 0.4222, 0.7312], ["O", 0.4773, 0.5458, 0.7544], ["Hf", 0.4727, 0.4516, 0.8085], ["O", 0.6848, 0.8201, 0.6542], ["O", 0.9578, 0.0862, 0.7331], ["O", 0.8635, 0.2052, 0.9604], ["Hf", 0.5688, 0.0251, 0.7294], ["O", 0.2016, 0.0382, 0.6913], ["Hf", 0.4492, 0.5987, 0.8679], ["Si", 0.7047, 0.1, 0.7917], ["O", 0.4191, 0.9622, 0.8567], ["O", 0.6537, 0.4064, 0.7504], ["O", 0.6213, 0.0132, 0.6454], ["Hf", 0.025, 0.6932, 0.9208], ["O", 0.9087, 0.5214, 0.8244], ["N", 0.8866, 0.3345, 0.6428], ["O", 0.1696, 0.7783, 0.9555], ["O", 0.6741, 0.5502, 0.7934], ["Hf", 0.0841, 0.4511, 0.7483], ["Si", 0.1711, 0.8826, 0.6845], ["Si", 0.1625, 0.1282, 0.669], ["O", 0.7711, 0.2254, 0.9102], ["Hf", 0.3779, 0.8349, 0.9346], ["O", 0.1507, 0.4878, 0.7908], ["Si", 0.9612, 0.168, 0.7044], ["Si", 0.9915, 0.9858, 0.9246], ["N", 0.4003, 0.281, 0.7797], ["Si", 0.7711, 0.4833, 0.9446], ["O", 0.2982, 0.7525, 0.804], ["O", 0.2247, 0.6048, 0.8503], ["O", 0.7918, 0.8069, 0.7638], ["O", 0.3459, 0.1951, 0.9629], ["N", 0.5533, 0.9782, 0.8061]]}, "structure_after_r2scan": {"lattice_angstrom": [[9.567, 5.524, 0.0], [-9.567, 5.524, 0.0], [0.0, 0.0, 45.855]], "sites_fractional": [["Ga", 0.9872, 0.4787, 0.614], ["Ga", 0.1672, 0.8341, 0.6126], ["Ga", 0.0024, 0.0019, 0.6103], ["Ga", 0.1732, 0.3319, 0.6047], ["Ga", 0.3278, 0.6652, 0.6135], ["Ga", 0.3366, 0.1762, 0.6138], ["Ga", 0.5086, 0.5082, 0.6103], ["Ga", 0.6692, 0.8385, 0.61], ["Ga", 0.5129, 0.0033, 0.6117], ["Ga", 0.6714, 0.3374, 0.616], ["Ga", 0.8426, 0.6712, 0.6124], ["Ga", 0.8374, 0.1859, 0.614], ["N", 0.1586, 0.6594, 0.5999], ["N", 0.3408, 0.0053, 0.6008], ["N", 0.1705, 0.1653, 0.5957], ["N", 0.3389, 0.504, 0.5985], ["N", 0.4966, 0.8287, 0.598], ["N", 0.5055, 0.3392, 0.5988], ["N", 0.6743, 0.6745, 0.5973], ["N", 0.8349, 0.0099, 0.5997], ["N", 0.6675, 0.174, 0.5973], ["N", 0.8334, 0.5011, 0.5986], ["N", 0.0042, 0.8365, 0.597], ["N", 0.0108, 0.3334, 0.5948], ["Ga", 0.1642, 0.6646, 0.5567], ["Ga", 0.3347, 0.0012, 0.5567], ["Ga", 0.1673, 0.1654, 0.5539], ["Ga", 0.3352, 0.5022, 0.5548], ["Ga", 0.499, 0.8327, 0.5553], ["Ga", 0.5016, 0.3334, 0.5561], ["Ga", 0.6687, 0.6679, 0.555], ["Ga", 0.8341, 0.0029, 0.5561], ["Ga", 0.667, 0.1688, 0.5556], ["Ga", 0.8327, 0.4994, 0.5562], ["Ga", 0.0003, 0.8328, 0.5552], ["Ga", 0.9999, 0.3335, 0.5538], ["N", 0.0, 0.5, 0.5413], ["N", 0.1667, 0.8333, 0.5413], ["N", 0.0, 0.0, 0.5413], ["N", 0.1667, 0.3333, 0.5413], ["N", 0.3333, 0.6667, 0.5413], ["N", 0.3333, 0.1667, 0.5413], ["N", 0.5, 0.5, 0.5413], ["N", 0.6667, 0.8333, 0.5413], ["N", 0.5, 0.0, 0.5413], ["N", 0.6667, 0.3333, 0.5413], ["N", 0.8333, 0.6667, 0.5413], ["N", 0.8333, 0.1667, 0.5413], ["Ga", 0.0, 0.5, 0.4986], ["Ga", 0.1667, 0.8333, 0.4986], ["Ga", 0.0, 0.0, 0.4986], ["Ga", 0.1667, 0.3333, 0.4986], ["Ga", 0.3333, 0.6667, 0.4986], ["Ga", 0.3333, 0.1667, 0.4986], ["Ga", 0.5, 0.5, 0.4986], ["Ga", 0.6667, 0.8333, 0.4986], ["Ga", 0.5, 0.0, 0.4986], ["Ga", 0.6667, 0.3333, 0.4986], ["Ga", 0.8333, 0.6667, 0.4986], ["Ga", 0.8333, 0.1667, 0.4986], ["N", 0.1667, 0.6667, 0.4846], ["N", 0.3333, 1.0, 0.4846], ["N", 0.1667, 0.1667, 0.4846], ["N", 0.3333, 0.5, 0.4846], ["N", 0.5, 0.8333, 0.4846], ["N", 0.5, 0.3333, 0.4846], ["N", 0.6667, 0.6667, 0.4846], ["N", 0.8333, 1.0, 0.4846], ["N", 0.6667, 0.1667, 0.4846], ["N", 0.8333, 0.5, 0.4846], ["N", 0.0, 0.8333, 0.4846], ["N", 1.0, 0.3333, 0.4846], ["Ga", 0.1667, 0.6667, 0.442], ["Ga", 0.3333, 1.0, 0.442], ["Ga", 0.1667, 0.1667, 0.442], ["Ga", 0.3333, 0.5, 0.442], ["Ga", 0.5, 0.8333, 0.442], ["Ga", 0.5, 0.3333, 0.442], ["Ga", 0.6667, 0.6667, 0.442], ["Ga", 0.8333, 1.0, 0.442], ["Ga", 0.6667, 0.1667, 0.442], ["Ga", 0.8333, 0.5, 0.442], ["Ga", 0.0, 0.8333, 0.442], ["Ga", 1.0, 0.3333, 0.442], ["N", 0.0, 0.5, 0.428], ["N", 0.1667, 0.8333, 0.428], ["N", 0.0, 0.0, 0.428], ["N", 0.1667, 0.3333, 0.428], ["N", 0.3333, 0.6667, 0.428], ["N", 0.3333, 0.1667, 0.428], ["N", 0.5, 0.5, 0.428], ["N", 0.6667, 0.8333, 0.428], ["N", 0.5, 0.0, 0.428], ["N", 0.6667, 0.3333, 0.428], ["N", 0.8333, 0.6667, 0.428], ["N", 0.8333, 0.1667, 0.428], ["Ga", 0.0, 0.5, 0.3853], ["Ga", 0.1667, 0.8333, 0.3853], ["Ga", 0.0, 0.0, 0.3853], ["Ga", 0.1667, 0.3333, 0.3853], ["Ga", 0.3333, 0.6667, 0.3853], ["Ga", 0.3333, 0.1667, 0.3853], ["Ga", 0.5, 0.5, 0.3853], ["Ga", 0.6667, 0.8333, 0.3853], ["Ga", 0.5, 0.0, 0.3853], ["Ga", 0.6667, 0.3333, 0.3853], ["Ga", 0.8333, 0.6667, 0.3853], ["Ga", 0.8333, 0.1667, 0.3853], ["N", 0.1667, 0.6667, 0.3714], ["N", 0.3333, 1.0, 0.3714], ["N", 0.1667, 0.1667, 0.3714], ["N", 0.3333, 0.5, 0.3714], ["N", 0.5, 0.8333, 0.3714], ["N", 0.5, 0.3333, 0.3714], ["N", 0.6667, 0.6667, 0.3714], ["N", 0.8333, 1.0, 0.3714], ["N", 0.6667, 0.1667, 0.3714], ["N", 0.8333, 0.5, 0.3714], ["N", 0.0, 0.8333, 0.3714], ["N", 1.0, 0.3333, 0.3714], ["H", 0.3333, 1.0, 0.3491], ["H", 0.1667, 0.1667, 0.3491], ["H", 0.3333, 0.5, 0.3491], ["H", 0.5, 0.8333, 0.3491], ["H", 0.6667, 0.6667, 0.3491], ["H", 0.6667, 0.1667, 0.3491], ["H", 0.8333, 0.5, 0.3491], ["H", 0.0, 0.8333, 0.3491], ["H", 1.0, 0.3333, 0.3491], ["Ga", 0.9973, 0.4967, 0.0044], ["Ga", 0.1651, 0.8289, 0.9954], ["Ga", 0.0005, 0.0009, 0.9987], ["Ga", 0.169, 0.3354, 0.0011], ["Ga", 0.3376, 0.6661, 0.0001], ["Ga", 0.3284, 0.1669, 0.0011], ["Ga", 0.4989, 0.5031, 0.0012], ["Ga", 0.665, 0.8317, 0.9984], ["Ga", 0.4944, 0.001, 0.9996], ["Ga", 0.6547, 0.3292, 0.0], ["Ga", 0.8364, 0.6671, 0.9993], ["Ga", 0.8329, 0.1692, 0.9992], ["N", 0.1676, 0.6652, 0.0125], ["N", 0.3244, 0.9961, 0.0134], ["N", 0.1614, 0.1653, 0.0146], ["N", 0.3343, 0.5035, 0.0156], ["N", 0.5022, 0.8362, 0.0136], ["N", 0.4954, 0.3346, 0.0159], ["N", 0.6715, 0.67, 0.0133], ["N", 0.8306, 0.9992, 0.012], ["N", 0.6639, 0.1666, 0.0131], ["N", 0.83, 0.4966, 0.0139], ["N", 0.0024, 0.8323, 0.0124], ["N", 0.9989, 0.3327, 0.0148], ["Ga", 0.1681, 0.668, 0.0563], ["Ga", 0.3315, 0.9992, 0.056], ["Ga", 0.166, 0.1662, 0.0566], ["Ga", 0.3335, 0.5005, 0.0572], ["Ga", 0.501, 0.8342, 0.0562], ["Ga", 0.4992, 0.3335, 0.0573], ["Ga", 0.6676, 0.6674, 0.0562], ["Ga", 0.8329, 0.9994, 0.0556], ["Ga", 0.666, 0.1665, 0.056], ["Ga", 0.8316, 0.4994, 0.0569], ["Ga", 0.0014, 0.8336, 0.0555], ["Ga", 0.9999, 0.3324, 0.0572], ["N", 0.0, 0.5, 0.0706], ["N", 0.1667, 0.8333, 0.0706], ["N", 0.0, 0.0, 0.0706], ["N", 0.1667, 0.3333, 0.0706], ["N", 0.3333, 0.6667, 0.0706], ["N", 0.3333, 0.1667, 0.0706], ["N", 0.5, 0.5, 0.0706], ["N", 0.6667, 0.8333, 0.0706], ["N", 0.5, 0.0, 0.0706], ["N", 0.6667, 0.3333, 0.0706], ["N", 0.8333, 0.6667, 0.0706], ["N", 0.8333, 0.1667, 0.0706], ["Ga", 0.0, 0.5, 0.1133], ["Ga", 0.1667, 0.8333, 0.1133], ["Ga", 0.0, 0.0, 0.1133], ["Ga", 0.1667, 0.3333, 0.1133], ["Ga", 0.3333, 0.6667, 0.1133], ["Ga", 0.3333, 0.1667, 0.1133], ["Ga", 0.5, 0.5, 0.1133], ["Ga", 0.6667, 0.8333, 0.1133], ["Ga", 0.5, 0.0, 0.1133], ["Ga", 0.6667, 0.3333, 0.1133], ["Ga", 0.8333, 0.6667, 0.1133], ["Ga", 0.8333, 0.1667, 0.1133], ["N", 0.1667, 0.6667, 0.1272], ["N", 0.3333, 1.0, 0.1272], ["N", 0.1667, 0.1667, 0.1272], ["N", 0.3333, 0.5, 0.1272], ["N", 0.5, 0.8333, 0.1272], ["N", 0.5, 0.3333, 0.1272], ["N", 0.6667, 0.6667, 0.1272], ["N", 0.8333, 1.0, 0.1272], ["N", 0.6667, 0.1667, 0.1272], ["N", 0.8333, 0.5, 0.1272], ["N", 0.0, 0.8333, 0.1272], ["N", 1.0, 0.3333, 0.1272], ["Ga", 0.1667, 0.6667, 0.1699], ["Ga", 0.3333, 1.0, 0.1699], ["Ga", 0.1667, 0.1667, 0.1699], ["Ga", 0.3333, 0.5, 0.1699], ["Ga", 0.5, 0.8333, 0.1699], ["Ga", 0.5, 0.3333, 0.1699], ["Ga", 0.6667, 0.6667, 0.1699], ["Ga", 0.8333, 1.0, 0.1699], ["Ga", 0.6667, 0.1667, 0.1699], ["Ga", 0.8333, 0.5, 0.1699], ["Ga", 0.0, 0.8333, 0.1699], ["Ga", 1.0, 0.3333, 0.1699], ["N", 0.0, 0.5, 0.1839], ["N", 0.1667, 0.8333, 0.1839], ["N", 0.0, 0.0, 0.1839], ["N", 0.1667, 0.3333, 0.1839], ["N", 0.3333, 0.6667, 0.1839], ["N", 0.3333, 0.1667, 0.1839], ["N", 0.5, 0.5, 0.1839], ["N", 0.6667, 0.8333, 0.1839], ["N", 0.5, 0.0, 0.1839], ["N", 0.6667, 0.3333, 0.1839], ["N", 0.8333, 0.6667, 0.1839], ["N", 0.8333, 0.1667, 0.1839], ["Ga", 0.0, 0.5, 0.2266], ["Ga", 0.1667, 0.8333, 0.2266], ["Ga", 0.0, 0.0, 0.2266], ["Ga", 0.1667, 0.3333, 0.2266], ["Ga", 0.3333, 0.6667, 0.2266], ["Ga", 0.3333, 0.1667, 0.2266], ["Ga", 0.5, 0.5, 0.2266], ["Ga", 0.6667, 0.8333, 0.2266], ["Ga", 0.5, 0.0, 0.2266], ["Ga", 0.6667, 0.3333, 0.2266], ["Ga", 0.8333, 0.6667, 0.2266], ["Ga", 0.8333, 0.1667, 0.2266], ["N", 0.1667, 0.6667, 0.2405], ["N", 0.3333, 1.0, 0.2405], ["N", 0.1667, 0.1667, 0.2405], ["N", 0.3333, 0.5, 0.2405], ["N", 0.5, 0.8333, 0.2405], ["N", 0.5, 0.3333, 0.2405], ["N", 0.6667, 0.6667, 0.2405], ["N", 0.8333, 1.0, 0.2405], ["N", 0.6667, 0.1667, 0.2405], ["N", 0.8333, 0.5, 0.2405], ["N", 0.0, 0.8333, 0.2405], ["N", 1.0, 0.3333, 0.2405], ["H", 0.3333, 1.0, 0.2628], ["H", 0.1667, 0.1667, 0.2628], ["H", 0.3333, 0.5, 0.2628], ["H", 0.5, 0.8333, 0.2628], ["H", 0.6667, 0.6667, 0.2628], ["H", 0.6667, 0.1667, 0.2628], ["H", 0.8333, 0.5, 0.2628], ["H", 0.0, 0.8333, 0.2628], ["H", 1.0, 0.3333, 0.2628], ["O", 0.7394, 0.3515, 0.8644], ["O", 0.8601, 0.5059, 0.695], ["Si", 0.2779, 0.9668, 0.8468], ["O", 0.5218, 0.7876, 0.8556], ["N", 0.7097, 0.6429, 0.7017], ["Si", 0.2432, 0.7699, 0.7345], ["Si", 0.4835, 0.2616, 0.7506], ["O", 0.9021, 0.4477, 0.9462], ["O", 0.281, 0.8512, 0.7018], ["O", 0.4086, 0.8295, 0.7448], ["Si", 0.6736, 0.8526, 0.9215], ["N", 0.4703, 0.1017, 0.7527], ["O", 0.7565, 0.5207, 0.9118], ["O", 0.2504, 0.3763, 0.8769], ["Si", 0.6843, 0.6749, 0.6661], ["Si", 0.1536, 0.6849, 0.8685], ["Hf", 0.5887, 0.3928, 0.8848], ["Hf", 0.4787, 0.3636, 0.677], ["O", 0.64, 0.788, 0.9563], ["O", 0.0322, 0.0157, 0.6488], ["N", 0.8271, 0.6763, 0.6527], ["O", 0.3543, 0.5644, 0.9148], ["N", 0.9936, 0.568, 0.881], ["O", 0.1087, 0.1369, 0.9109], ["O", 0.8182, 0.0607, 0.6838], ["O", 0.9624, 0.0938, 0.8567], ["Hf", 0.9033, 0.0049, 0.7727], ["N", 0.8455, 0.0999, 0.8066], ["Si", 0.9062, 0.4447, 0.8546], ["O", 0.2021, 0.3565, 0.7423], ["O", 0.2425, 0.0588, 0.8687], ["N", 0.3124, 0.2354, 0.6517], ["Si", 0.8642, 0.6491, 0.6877], ["O", 0.7093, 0.2452, 0.796], ["Si", 0.6669, 0.9481, 0.671], ["O", 0.1798, 0.8249, 0.7581], ["O", 0.9411, 0.3177, 0.85], ["O", 0.6313, 0.1527, 0.6977], ["O", 0.0119, 0.7721, 0.6999], ["O", 0.0045, 0.8549, 0.9119], ["O", 0.0961, 0.07, 0.7855], ["Hf", 0.7979, 0.3178, 0.6823], ["O", 0.1502, 0.8045, 0.8494], ["Si", 0.6734, 0.1905, 0.8805], ["Hf", 0.3583, 0.6716, 0.6938], ["Hf", 0.2046, 0.3512, 0.9218], ["N", 0.5251, 0.4783, 0.8542], ["O", 0.3775, 0.559, 0.8205], ["N", 0.4877, 0.503, 0.9602], ["O", 0.9413, 0.2988, 0.7123], ["Si", 0.4852, 0.63, 0.9401], ["O", 0.5996, 0.6899, 0.9081], ["O", 0.4391, 0.3495, 0.9149], ["Si", 0.4713, 0.346, 0.9495], ["Si", 0.2549, 0.1483, 0.7984], ["O", 0.2619, 0.2553, 0.8251], ["O", 0.0298, 0.348, 0.9156], ["O", 0.1695, 0.8344, 0.6517], ["Hf", 0.7886, 0.4408, 0.7884], ["O", 0.2197, 0.7567, 0.9013], ["O", 0.7174, 0.056, 0.7581], ["O", 0.5557, 0.8959, 0.9164], ["O", 0.3816, 0.691, 0.9596], ["Hf", 0.6711, 0.6102, 0.7496], ["Si", 0.8877, 0.2955, 0.933], ["Hf", 0.3599, 0.9289, 0.7846], ["Si", 0.8635, 0.1476, 0.8425], ["O", 0.9262, 0.4816, 0.7592], ["N", 0.4216, 0.311, 0.7199], ["N", 0.626, 0.3534, 0.9599], ["O", 0.6264, 0.336, 0.6568], ["O", 0.8578, 0.6399, 0.9593], ["N", 0.695, 0.0796, 0.8583], ["O", 0.1779, 0.3594, 0.963], ["Si", 0.5422, 0.9362, 0.8431], ["O", 0.3847, 0.5071, 0.6996], ["O", 0.5381, 0.5456, 0.6517], ["O", 0.5294, 0.187, 0.8881], ["O", 0.4527, 0.9896, 0.9614], ["O", 0.835, 0.9587, 0.9161], ["O", 0.0984, 0.2111, 0.6863], ["Si", 0.2499, 0.5932, 0.8142], ["O", 0.3223, 0.6565, 0.6533], ["O", 0.0042, 0.9878, 0.9597], ["O", 0.5518, 0.861, 0.696], ["N", 0.2918, 0.0274, 0.8124], ["Hf", 0.1616, 0.1799, 0.8636], ["N", 0.1929, 0.6056, 0.7233], ["Si", 0.3579, 0.4179, 0.731], ["O", 0.4716, 0.5443, 0.7536], ["Hf", 0.4668, 0.4454, 0.8099], ["O", 0.6794, 0.8176, 0.6541], ["O", 0.952, 0.0784, 0.7332], ["O", 0.8527, 0.1921, 0.9601], ["Hf", 0.5651, 0.0209, 0.7299], ["O", 0.1963, 0.0308, 0.6912], ["Hf", 0.4271, 0.5872, 0.8686], ["Si", 0.699, 0.0933, 0.7926], ["O", 0.4114, 0.9498, 0.8567], ["O", 0.648, 0.4016, 0.7504], ["O", 0.6188, 0.0108, 0.6451], ["Hf", 0.0149, 0.69, 0.9205], ["O", 0.9074, 0.5153, 0.824], ["N", 0.8807, 0.331, 0.6426], ["O", 0.1618, 0.7767, 0.9554], ["O", 0.6648, 0.5411, 0.7941], ["Hf", 0.0777, 0.442, 0.7492], ["Si", 0.1622, 0.8736, 0.6847], ["Si", 0.1588, 0.1232, 0.6692], ["O", 0.7607, 0.224, 0.9106], ["Hf", 0.3699, 0.8391, 0.9347], ["O", 0.1424, 0.4785, 0.7918], ["Si", 0.9565, 0.1621, 0.7048], ["Si", 0.992, 0.9865, 0.925], ["N", 0.3958, 0.2775, 0.7801], ["Si", 0.7693, 0.4811, 0.9451], ["O", 0.2922, 0.7449, 0.8039], ["O", 0.2242, 0.6032, 0.8513], ["O", 0.7879, 0.8016, 0.7641], ["O", 0.3405, 0.2075, 0.9625], ["N", 0.5483, 0.9667, 0.8066]]}, "definitions": "The barrier for holes is the channel's valence edge less the insulator's, and that for electrons is the insulator's conduction edge less the channel's. By our own rule, the glass's valence edge passes over one filled level for every 20 anions, which in oxides usually puts it 0.2 to 0.7 eV under the highest, and with nitrogen can put it further. Its conduction edge passes over up to as many empty levels that are spread over fewer than ten atoms.", "run_times": ["r²SCAN and HSE06 on the channel's crystal (4 atoms): 11 s on 16 vCPUs (Intel Xeon).", "melt, quench and vibrations of the glass with PET-MAD, 6 runs (113 atoms): 1,573 to 2,464 s each on 4 vCPUs (AMD EPYC, Intel Xeon).", "r²SCAN relaxation of the glass in the DFT code, 6 runs (113 atoms): 252 to 396 s each on 16 vCPUs (AMD EPYC).", "levels of the glass in the DFT code, once with HSE06 and twice with dielectric-dependent PBE0, 6 runs (113 atoms): 564 to 727 s each on 16 vCPUs (AMD EPYC, Intel Xeon).", "melt and quench of the insulator on the channel with PET-MAD, 10 runs (289 atoms): 620 to 1,483 s each on 16 vCPUs (AMD EPYC, Intel Xeon).", "r²SCAN relaxation of the stack in the DFT code, 10 runs (379 atoms): 554 to 1,099 s each on 16 vCPUs (AMD EPYC, Intel Xeon)."]}